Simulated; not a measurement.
{"material": "amorphous Ti₆₇Si₃₃ oxide", "family": "optical oxide films and glasses", "design": {"base": "Ti", "second": "Si", "second_percent": 33, "third": null, "third_percent": 0, "fourth": null, "fourth_percent": 0}, "nominal_atomic_percent": {"O": 66.67, "Si": 11.0, "Ti": 22.33}, "method": "The learned potential PET-MAD-S 1.6 cooled 6 melts of about 100 atoms (starting temperature 3400 to 3700 K) at 74 to 82 K/ps, with its pressure corrected to DFT's, to 45% of their starting temperature, and then to 300 K in a few ps. r²SCAN+rVV10 then relaxed each glass's atoms and volume at 0 K. Springs kept the hot anions from pairing. So fast a quench leaves more disorder than a real glass has, and the composition may really crystallise or unmix. VASP then calculated the cells in r²SCAN+rVV10 at one k-point, without spin. A cell counts as relaxed if no force is over 0.15 eV/Å. A learned potential proposes how the ions follow a strain or a field, and directions in which it slides are pinned. That can leave one cell's modulus a fifth too high. The moduli are Voigt's averages, an upper bound. Neighbours are counted within 1.32 times the cation's usual distance to its three nearest anions, and their means are over the cations. The mean bond length averages each kind of bond's median. The formation energy is from the elements' crystals and molecules, whose runs had their own cutoff and k-meshes, with no correction. The electrons' responses are plain r²SCAN's. The spectrum is of independent electrons on a finer mesh, with the empty bands raised by HSE06's shift. Tauc's line is fitted where α is 30,000 to 200,000 per cm, and no gap is given where it ends well below the cells' lowest transitions. The index is at 633 nm, from ε∞ in a finite field, with that spectrum's dispersion.", "check_against_measurements": {"summary": "Against measurements on dense films and bulk glasses of oxides and oxynitrides, this method's mean error, and its root-mean-square error in a change, were: density 1% low and 5% (45 cases); Young's modulus 18% low and 21% (29 cases); index 1% high and 3% (34 cases); dielectric constant κ 3% low and 37% (76 cases); Tauc gap 13% low and 23% (31 cases, and 1 with no value). Over amorphous materials of all sorts, they were 1% high and 2% for 50 bond lengths, and 1% high and 13% for 53 coordination numbers. No formation energy or thermal conductivity was compared.", "properties": {"density": {"bar": "met", "least_change_taken_as_resolved": "12%"}, "Young's modulus": {"bar": "missed, with an error in a change of 21% (23% among films), against a bar of 11% and 64% for predicting no change", "least_change_taken_as_resolved": "26%"}, "refractive index": {"bar": "missed, with an error in a change of 4.1% among films, against a bar of 3.5% and 19% for predicting no change", "least_change_taken_as_resolved": "7%"}, "dielectric constant κ": {"bar": "missed, with an error in a change of 37% (45% among films), against a bar of 15% and 90% for predicting no change", "least_change_taken_as_resolved": "57%"}, "Tauc gap": {"bar": "missed, with an error in a change of 23%, against a bar of 9% and 39% for predicting no change", "least_change_taken_as_resolved": "26%"}, "mean bond length": {"bar": "missed, with an error in a change of 2.7% among films, against a bar of 2% and 22% for predicting no change", "least_change_taken_as_resolved": "4%"}, "mean coordination number": {"bar": "missed, with an error in a change of 13% (15% among films), against a bar of 10% and 69% for predicting no change", "least_change_taken_as_resolved": "17%"}}}, "density_g_per_cm3": {"mean": 3.297, "standard_error": 0.018, "cells": 6}, "youngs_modulus_gpa": {"mean": 86.689, "standard_error": 3.507, "cells": 6}, "refractive_index": {"mean": 2.051, "standard_error": 0.009, "cells": 4}, "static_dielectric_constant": {"mean": 14.458, "standard_error": 0.519, "cells": 4}, "tauc_gap_ev": {"mean": 4.34, "standard_error": 0.043, "cells": 4}, "mean_coordination": {"mean": 4.85, "standard_error": 0.051, "cells": 6}, "mean_bond_length_angstrom": {"mean": 1.828, "standard_error": 0.006, "cells": 6}, "formation_energy_ev_per_atom": {"mean": -3.157, "standard_error": 0.006, "cells": 6}, "reuss_lower_bound_on_youngs_modulus_gpa": 62.162, "neighbours": {"O": {"Si": {"number": 0.665, "median_distance_angstrom": 1.625}, "Ti": {"number": 1.76, "median_distance_angstrom": 1.905}}, "Si": {"O": {"number": 4.03, "median_distance_angstrom": 1.625}}, "Ti": {"O": {"number": 5.254, "median_distance_angstrom": 1.905}}}, "spectrum": {"note": "Near and below the gap it includes the defect states that so fast a quench leaves.", "photon_energy_ev": [3.3, 3.8, 4.3, 4.8, 5.3, 5.8, 6.3, 6.8, 7.3], "epsilon_2": [0.0, 0.0, 0.027, 0.899, 3.049, 4.663, 4.781, 4.254, 3.955]}, "notes_on_the_results": {"remarks": ["HSE06's highest filled and lowest empty levels at Γ, which may be a defect's, lie 4.15, 4.31, 4.41, 4.42 eV apart in the cells. It puts the six levels on each side of the gap 1.23 eV further apart, on average, than r²SCAN does.", "Tauc's line is fitted to the cells' mean r²SCAN spectrum of independent electrons, raised by that much, where α is 30,000 to 200,000 cm⁻¹. α first reaches 10,000 cm⁻¹ at 4.50 eV and 100,000 cm⁻¹ at 4.85 eV.", "The cells' own indices are 2.051, 2.040, 2.037, 2.077, and those cells' mean density is 3.291 g/cm³."]}, "run_times": ["melt and quench on the learned potential PET-MAD-S 1.6 (with VASP's single points, to correct its pressure), 6 runs (99 to 102 atoms): 4,310 to 8,334 s each on 4 vCPUs (AMD EPYC, Intel Xeon).", "r²SCAN+rVV10 relaxation in VASP, 6 runs (99 to 102 atoms): 550 to 2,459 s each on 16 vCPUs (AMD EPYC, Intel Xeon).", "r²SCAN response to a field in VASP, 4 runs (99 to 102 atoms): 1,164 to 1,496 s each on 16 vCPUs (AMD EPYC, Intel Xeon).", "r²SCAN+rVV10 force constants in VASP, 4 runs (99 to 102 atoms): 617 to 1,481 s each on 16 vCPUs (AMD EPYC, Intel Xeon).", "r²SCAN+rVV10 elastic constants in VASP, 6 runs (99 to 102 atoms): 1,098 to 2,110 s each on 16 vCPUs (AMD EPYC, Intel Xeon).", "HSE06 levels in VASP, 4 runs (99 to 102 atoms): 168 to 267 s each on 16 vCPUs (AMD EPYC, Intel Xeon).", "r²SCAN optical spectrum in VASP, 4 runs (99 to 102 atoms): 563 to 985 s each on 16 vCPUs (AMD EPYC, Intel Xeon)."]}